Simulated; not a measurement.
{"formula": "C21H16NOP", "space_group": "P-1", "property": "orbital make-up of the electronic states", "method": {"name": "r²SCAN+rVV10, with Löwdin's projections of the states", "program": "our DFT code", "known_error": "In our tests on 61 crystals, our DFT code and VASP agreed within 0.05 eV on a centre and 1 point on a share nine times in ten, but another choice of orbitals often changes a share by 10 to 60% of itself, and typically moves a centre by 0.1 eV, or by 0.3 for an early metal's d and 0.7 for a metal's p."}, "notes": ["Our DFT code projects the states on free atoms' orbitals, made orthogonal by Löwdin's method, and our own script averages over energy, so counts and shares are approximate.", "A shell's centre is the mean energy of the middle 80% of its filled states, over all its element's atoms, and its marks are the means around their 10% and 90% points. Its count includes its share of the bonds, so a formally empty shell has one too.", "Energies are from the valence-band top, and states are counted down to −12 eV. A shell may have gaps between its marks, so its centre is a mean and needn't be a level. Weight in a distant band can pull a mark far out, and the centre too.", "The shares of the highest filled and the lowest empty state are means over any states that are degenerate with them. Those within 0.3 eV can differ, since a flatter band nearby can outweigh that state.", "The rest of the states lies in shells that aren't named, such as most elements' outer s, or in no orbital, as between the atoms.", "The remaining notes are on the crystal's structure and ground state.", "In a crystal of molecules, the gap in r²SCAN+rVV10 was typically 35 to 45% narrower than by G₀W₀ in our tests."], "caution": "Some of these results are doubtful; see the notes after them.", "structure": {"cell": {"a": 9.019, "b": 9.707, "c": 10.463, "alpha": 116.76, "beta": 94.25, "gamma": 95.57}, "sites": [["C", "2i", 0.0286, 0.4472, 0.2767], ["C", "2i", 0.0417, 0.5783, 0.2561], ["C", "2i", 0.0686, 0.3224, 0.7059], ["C", "2i", 0.0942, 0.5899, 0.6642], ["C", "2i", 0.1152, 0.7245, 0.6418], ["C", "2i", 0.1295, 0.8644, 0.2189], ["C", "2i", 0.1655, 0.7831, 0.0788], ["C", "2i", 0.1785, 0.223, 0.9077], ["C", "2i", 0.1896, 0.355, 0.644], ["C", "2i", 0.1851, 0.1224, 0.9701], ["C", "2i", 0.2029, 0.4879, 0.623], ["C", "2i", 0.2353, 0.7539, 0.5826], ["C", "2i", 0.2453, 0.953, 0.3319], ["C", "2i", 0.2692, 0.3685, 0.9757], ["C", "2i", 0.279, 0.1669, 0.0976], ["C", "2i", 0.3144, 0.7888, 0.053], ["C", "2i", 0.3458, 0.6491, 0.539], ["C", "2i", 0.3643, 0.4126, 0.103], ["C", "2i", 0.3693, 0.3119, 0.164], ["C", "2i", 0.3944, 0.9574, 0.3061], ["C", "2i", 0.4293, 0.8749, 0.1665], ["H", "2i", 0.0316, 0.8032, 0.6714], ["H", "2i", 0.0771, 0.7137, -0.0099], ["H", "2i", 0.1135, 0.3706, 0.2464], ["H", "2i", 0.1377, 0.604, 0.2103], ["H", "2i", 0.1163, 0.0084, 0.9191], ["H", "2i", 0.2176, 0.0176, 0.4406], ["H", "2i", 0.251, 0.8551, 0.5641], ["H", "2i", 0.2761, 0.2798, 0.6126], ["H", "2i", 0.2653, 0.4488, 0.9301], ["H", "2i", 0.282, 0.0889, 0.1455], ["H", "2i", 0.3411, 0.7261, -0.0562], ["H", "2i", 0.403, 0.4469, 0.5368], ["H", "2i", 0.4324, 0.5269, 0.1555], ["H", "2i", 0.4418, 0.3462, 0.2637], ["H", "2i", 0.4822, 0.0288, 0.3949], ["H", "2i", 0.4549, 0.1205, 0.8545], ["P", "2i", 0.0605, 0.1487, 0.7335], ["O", "2i", 0.459, 0.6703, 0.4847], ["N", "2i", 0.3215, 0.5206, 0.5616]], "relaxed_in": "r²SCAN+rVV10", "starting_structure": "a measured one from the Crystallography Open Database"}, "values": {"filled_shells": {"C 2p": {"electrons_per_atom": 2.8, "centre_eV": -4.91, "lower_mark_eV": -9.7, "upper_mark_eV": -1.3}, "H 1s": {"electrons_per_atom": 0.7, "centre_eV": -6.06, "lower_mark_eV": -10.1, "upper_mark_eV": -3.2}, "P 3p": {"electrons_per_atom": 2.8, "centre_eV": -2.81, "lower_mark_eV": -7.5, "upper_mark_eV": -0.1}, "O 2p": {"electrons_per_atom": 4.7, "centre_eV": -3.3, "lower_mark_eV": -6.9, "upper_mark_eV": -0.9}, "N 2p": {"electrons_per_atom": 3.7, "centre_eV": -6.43, "lower_mark_eV": -11.2, "upper_mark_eV": -1.3}}, "shares_within_0.3_eV_of_the_valence_band_top_percent": {"C 2p": 52, "P 3p": 32, "O 2p": 4, "N 2p": 1, "H 1s": 1, "the rest": 10}, "shares_within_0.3_eV_of_the_conduction_band_bottom_percent": {"C 2p": 82, "N 2p": 7, "O 2p": 4, "P 3p": 1, "the rest": 5}, "shares_of_the_highest_filled_state_percent": {"C 2p": 50, "P 3p": 36, "O 2p": 2, "H 1s": 1, "the rest": 11}, "shares_of_the_lowest_empty_state_percent": {"C 2p": 82, "O 2p": 6, "N 2p": 6, "P 3p": 1, "the rest": 5}}, "ground_state": {"method": "r²SCAN+rVV10", "program": "our DFT code", "energy_above_hull_meV_per_atom": 197, "magnetic_order": "none"}, "notes_on_the_results": {"notes": ["What a shell has below the lowest energy that is counted, as in the 2s bands of N, O and F, is left out, so its count can be short. That limit may run through a band here, so the marks and centres of H 1s and N 2p may depend on it.", "The remaining notes are on the crystal's structure and ground state.", "Its volume ends 5% smaller than in the measured structure from which it began. The calculation leaves out thermal and zero-point expansion."]}, "run_times": {"this_property": ["Our DFT code, r²SCAN+rVV10 single point with density of states (80 atoms, 3×3×3 k-mesh, 294-point k-mesh for the density of states): 2.9 min on 16 vCPUs (AMD EPYC)."]}}